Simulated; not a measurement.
{"material": "amorphous SiO₂/largely crystalline HfO₂ with an oxide layer of 75% P and 25% In", "family": "dipole layers between amorphous silica and largely crystalline hafnia", "design": {"dopant": "P", "codopant": "In", "share": 25}, "added_cations_1e14_per_cm2": {"In": 1.81, "P": 5.44}, "method": "Learned potentials made this structure. NEP89 quenched the two films, and PET-MAD relaxed them, and then, with every mass set to 25 u, melted the middle of the stack at 5000 K, held it at 3200 K for 4.5 ps, cooled it to 1400 K in 9 ps and then to 100 K, and relaxed it. r²SCAN at 500 eV (PAW, Γ point, dipole correction) then relaxed it for up to 12 steps, towards 0.12 eV/Å. Atoms tagged 0 stayed where the potentials put them, and those tagged 2 moved as one body. The undoped stacks' and crystalline oxides' values were calculated beforehand in the DFT code, with the same PAW files. A threshold shift is the vacuum step of a blank, which is the same stack with a layer of HfO₂, less this stack's. In trials with P alone, no chain of bonds joined the silica to the hafnia in 3 of 16 cells. The shift of such a cell is that of two separate faces with the oxide between them, and not of a bonded gate stack.", "check_against_measurements": "This method missed its check: for six elements, differences between mean shifts were 0.32 V off, where 0.25 was allowed and predicting no change gives 0.44. That supports a large change's direction, and not its size. The other quantities are unchecked. No measured shift was compared for In. No measured shift was compared for P.", "limits": "There is no silicon channel, gate metal or fixed charge, and the layer was put at the interface by hand. The potentials have no explicit long-range electrostatics. PET-MAD's energies favour large dipoles more than r²SCAN's do, so it probably exaggerates differences between layers. The slab's free faces can set its gap. The melt's height is fixed by an assumed volume for each oxide, which the added thickness mostly repeats.", "note": "This is one small glass. Its step scatters from glass to glass by 0.6 to 1.2 V, depending on the layer, so only the mean of many is a prediction. A state's shares are as the DFT code divides it among the atoms, and another division would give other shares.", "zero_of_the_shifts": "The blank only adds HfO₂ to HfO₂, which should shift nothing, yet its vacuum step lies 0.26 ± 0.05 V from that of the stack with no layer, for an unknown cause. So the zero of these shifts is unsure by about that much, and those from the blank were mostly more negative than the measured ones.", "threshold_shift_of_all_cells_V": {"mean": -0.354, "standard_error": 0.098, "cells": 124, "mean_from_the_stack_with_no_layer": -0.081}, "r2SCAN": {"vacuum_step_hafnia_less_silica_eV": 0.068, "slab_gap_eV": 2.799, "highest_filled_state_shares": {"O": 0.95, "Si": 0.0, "Hf": 0.04, "In": 0.0, "P": 0.0}, "lowest_empty_state_shares": {"O": 0.53, "Si": 0.04, "Hf": 0.02, "In": 0.39, "P": 0.02}, "threshold_shift_V": -1.334, "largest_force_left_eV_per_angstrom": 0.1, "dopants": {"In": {"effective_coordination_number": 5.13, "oxygen_bond_angstrom": 2.187, "share_of_its_oxygens_on_Si": 0.27, "share_of_its_oxygens_on_Hf": 0.36}, "P": {"effective_coordination_number": 3.89, "oxygen_bond_angstrom": 1.532, "share_of_its_oxygens_on_Si": 0.27, "share_of_its_oxygens_on_Hf": 0.5}}, "Si_O_Si_bridges": 44, "oxygens_on_one_Si": 9, "O_O_bonds": 0}, "structure_from_the_learned_potentials": {"cell_angstrom": [10.5, 10.5, 30.0], "elements": "O O Si O O O O O O Si Si O Si Si Si O O O Si O O O Si O O O Si Si O O Si O O O Si O Si O O Si O O O O O Si O Si O Si Si O O Si Si Si O O O O O Si O O O O Si Si O O O O Hf O O Hf Hf O O Hf O O O Hf O O O O O O O O O Hf O O O Hf Hf O O Hf O Hf O O Hf O Hf O Hf O O O Hf O Hf Hf O O O O O Hf Hf O Hf Hf Hf Hf O O O O O O Hf O O O O Hf O O In P P O P O O O In O O O O P O O O O O P O O O O P O", "tags": "01111011100000101111101111100001011011100010001001100011011011101101010121122121111122211211222211222111122221212111122222112112111111221122222211111111111111111111111111", "positions_angstrom": [[4.499, 5.243, 8.112], [1.905, 2.555, 9.82], [4.199, 3.624, 11.945], [5.398, 9.316, 14.537], [4.26, 1.092, 13.825], [5.368, 9.921, 7.942], [4.37, 6.896, 12.996], [9.21, 0.311, 10.266], [8.341, 6.038, 11.469], [0.792, 3.009, 8.762], [7.914, 2.068, 6.488], [8.447, 5.785, 8.621], [2.76, 0.124, 5.748], [0.438, 2.083, 5.977], [7.93, 6.563, 9.961], [2.792, 8.955, 5.334], [9.214, 4.803, 13.646], [8.538, 8.118, 9.913], [8.26, 5.969, 13.101], [6.333, 6.288, 9.859], [2.429, 8.36, 11.811], [0.823, 3.657, 5.593], [3.943, 7.804, 11.728], [6.113, 0.999, 9.952], [9.557, 9.064, 12.175], [7.992, 2.338, 11.312], [1.715, 1.993, 11.342], [3.788, 9.513, 8.135], [1.086, 4.467, 8.043], [6.609, 2.054, 5.483], [2.963, 7.455, 6.165], [4.014, 7.05, 10.29], [4.731, 3.863, 5.858], [5.471, 2.689, 11.818], [4.797, 5.772, 9.657], [4.02, 1.155, 5.329], [10.428, 4.318, 14.623], [8.803, 9.87, 14.438], [4.9, 9.115, 11.876], [8.201, 5.135, 7.164], [9.337, 1.757, 5.735], [6.716, 5.608, 6.595], [0.142, 2.11, 11.774], [8.079, 3.522, 7.192], [2.84, 0.066, 7.367], [6.01, 0.874, 8.357], [4.307, 4.58, 10.649], [5.057, 2.26, 6.015], [9.622, 5.495, 6.394], [9.416, 1.888, 10.712], [6.544, 1.613, 11.387], [3.342, 8.028, 7.642], [1.396, 0.926, 5.287], [5.08, 5.308, 6.582], [2.045, 9.5, 10.716], [5.102, 5.777, 13.893], [7.493, 1.018, 7.678], [2.009, 0.423, 11.464], [4.389, 4.388, 13.386], [1.676, 6.366, 6.182], [1.416, 4.668, 14.148], [5.898, 9.639, 13.009], [9.832, 2.885, 9.497], [4.261, 6.503, 5.784], [3.262, 9.621, 9.66], [6.709, 5.806, 13.63], [0.707, 5.04, 6.531], [9.559, 9.243, 10.537], [0.707, 1.94, 7.559], [2.781, 2.886, 12.146], [5.08, 1.998, 7.628], [6.593, 0.509, 12.559], [9.126, 4.641, 23.174], [3.853, 9.711, 19.053], [6.665, 4.42, 16.3], [3.874, 2.054, 24.279], [7.374, 2.055, 24.281], [0.633, 0.803, 18.748], [5.623, 6.004, 24.654], [2.574, 8.269, 18.125], [1.817, 10.015, 21.05], [6.955, 7.087, 18.606], [7.284, 9.995, 19.042], [9.117, 1.539, 15.986], [0.37, 8.778, 22.898], [9.127, 3.199, 24.703], [3.874, 8.777, 22.895], [2.51, 4.79, 20.953], [5.579, 9.959, 21.041], [3.878, 6.055, 22.696], [4.181, 4.776, 18.862], [2.149, 7.412, 20.042], [7.368, 8.776, 22.896], [9.119, 9.89, 23.181], [7.372, 6.057, 22.696], [9.12, 0.755, 24.653], [2.284, 2.013, 20.898], [0.284, 8.285, 20.712], [5.622, 9.893, 23.184], [7.378, 3.527, 22.887], [2.123, 3.196, 24.697], [0.378, 1.282, 20.691], [5.819, 1.857, 20.662], [5.606, 3.416, 19.51], [9.085, 7.393, 20.626], [0.374, 6.058, 22.694], [5.627, 4.643, 23.172], [5.623, 0.758, 24.66], [0.371, 7.3, 24.284], [9.44, 10.058, 21.051], [3.872, 7.301, 24.284], [9.755, 10.343, 16.917], [9.118, 8.445, 24.708], [5.575, 4.809, 21.05], [9.139, 3.749, 19.246], [5.635, 7.352, 20.752], [7.456, 6.197, 20.506], [0.372, 2.054, 24.278], [2.122, 6.001, 24.65], [3.876, 3.525, 22.886], [2.122, 0.755, 24.651], [0.37, 0.806, 22.694], [7.23, 4.579, 19.045], [7.458, 0.585, 20.597], [7.369, 7.301, 24.285], [8.867, 4.743, 21.024], [2.395, 3.525, 19.46], [2.122, 9.888, 23.179], [5.767, 8.742, 19.191], [3.927, 6.237, 20.471], [4.276, 7.214, 18.475], [9.088, 2.675, 17.486], [3.885, 2.211, 19.066], [0.349, 8.833, 18.718], [3.88, 0.806, 22.696], [2.122, 8.444, 24.706], [3.85, 0.696, 20.492], [0.483, 3.158, 19.736], [7.37, 0.807, 22.697], [0.374, 3.526, 22.884], [5.619, 8.448, 24.713], [2.126, 4.64, 23.172], [9.123, 6.003, 24.652], [5.625, 3.201, 24.699], [5.694, 5.989, 17.407], [8.65, 8.815, 13.419], [0.448, 10.117, 17.821], [1.721, 9.852, 17.042], [4.823, 9.354, 15.991], [10.185, 2.743, 14.893], [10.269, 5.196, 16.042], [2.642, 2.147, 15.53], [2.944, 4.263, 15.41], [7.219, 2.045, 15.483], [1.452, 6.776, 17.126], [6.249, 2.406, 17.774], [8.842, 2.005, 20.307], [6.355, 2.94, 16.372], [10.297, 5.397, 18.492], [4.892, 2.805, 15.696], [5.906, 9.014, 16.964], [8.943, 7.324, 13.811], [7.192, 8.617, 12.878], [0.684, 5.472, 17.275], [4.558, 5.772, 15.457], [4.404, 0.396, 16.239], [1.8, 4.339, 17.336], [3.616, 8.483, 16.148], [3.978, 1.514, 15.198], [0.605, 9.064, 10.076]]}, "structure_after_r2SCAN": {"cell_angstrom": [10.5, 10.5, 30.0], "elements": "O O Si O O O O O O Si Si O Si Si Si O O O Si O O O Si O O O Si Si O O Si O O O Si O Si O O Si O O O O O Si O Si O Si Si O O Si Si Si O O O O O Si O O O O Si Si O O O O Hf O O Hf Hf O O Hf O O O Hf O O O O O O O O O Hf O O O Hf Hf O O Hf O Hf O O Hf O Hf O Hf O O O Hf O Hf Hf O O O O O Hf Hf O Hf Hf Hf Hf O O O O O O Hf O O O O Hf O O In P P O P O O O In O O O O P O O O O O P O O O O P O", "tags": "01111011100000101111101111100001011011100010001001100011011011101101010121122121111122211211222211222111122221212111122222112112111111221122222211111111111111111111111111", "positions_angstrom": [[4.499, 5.243, 8.112], [1.932, 2.522, 9.774], [4.343, 3.467, 11.831], [5.711, 8.895, 14.447], [4.589, 0.362, 13.483], [5.368, 9.921, 7.942], [4.342, 6.8, 13.061], [9.321, 0.264, 10.266], [8.346, 5.96, 11.387], [0.792, 3.009, 8.762], [7.914, 2.068, 6.488], [8.447, 5.785, 8.621], [2.76, 0.124, 5.748], [0.438, 2.083, 5.977], [7.922, 6.578, 9.938], [2.792, 8.955, 5.334], [9.225, 4.599, 13.483], [8.543, 8.115, 9.856], [8.272, 5.803, 13.014], [6.314, 6.379, 9.808], [2.44, 8.283, 11.819], [0.823, 3.657, 5.593], [3.939, 7.673, 11.764], [6.097, 1.06, 9.936], [9.657, 8.89, 12.107], [8.075, 2.303, 11.279], [1.774, 1.896, 11.273], [3.788, 9.513, 8.135], [1.086, 4.467, 8.043], [6.609, 2.054, 5.483], [2.963, 7.455, 6.165], [3.916, 6.817, 10.376], [4.731, 3.863, 5.858], [5.637, 2.575, 11.996], [4.839, 5.705, 9.651], [4.02, 1.155, 5.329], [10.44, 3.939, 14.368], [8.825, 9.693, 14.297], [4.959, 8.925, 11.778], [8.201, 5.135, 7.164], [9.337, 1.757, 5.735], [6.716, 5.608, 6.595], [0.226, 2.107, 11.74], [8.079, 3.522, 7.192], [2.84, 0.066, 7.367], [6.01, 0.874, 8.357], [4.567, 4.355, 10.515], [5.057, 2.26, 6.015], [9.622, 5.495, 6.394], [9.494, 1.847, 10.7], [6.662, 1.537, 11.379], [3.342, 8.028, 7.642], [1.396, 0.926, 5.287], [5.08, 5.308, 6.582], [2.058, 9.38, 10.69], [5.12, 5.621, 13.836], [7.493, 1.018, 7.678], [1.941, 0.313, 11.396], [4.338, 4.312, 13.215], [1.676, 6.366, 6.182], [1.428, 4.251, 13.849], [5.876, 9.59, 12.937], [9.846, 2.87, 9.486], [4.261, 6.503, 5.784], [3.293, 9.554, 9.662], [6.712, 5.644, 13.502], [0.707, 5.04, 6.531], [9.619, 9.174, 10.494], [0.707, 1.94, 7.559], [2.988, 2.63, 12.013], [5.08, 1.998, 7.628], [6.8, 0.314, 12.38], [9.35, 4.021, 22.875], [4.035, 9.129, 18.793], [6.826, 3.886, 15.885], [4.098, 1.434, 23.98], [7.598, 1.435, 23.982], [0.92, 0.207, 18.453], [5.848, 5.383, 24.356], [2.796, 7.698, 17.874], [2.052, 9.421, 20.754], [7.154, 6.503, 18.325], [7.602, 9.28, 18.851], [9.269, 0.987, 15.647], [0.594, 8.158, 22.599], [9.351, 2.579, 24.404], [4.098, 8.157, 22.596], [2.726, 4.186, 20.658], [5.788, 9.363, 20.748], [4.102, 5.435, 22.397], [4.369, 4.187, 18.551], [2.36, 6.818, 19.774], [7.593, 8.156, 22.598], [9.343, 9.27, 22.882], [7.596, 5.437, 22.397], [9.344, 0.135, 24.355], [2.487, 1.433, 20.626], [0.486, 7.679, 20.418], [5.846, 9.273, 22.885], [7.603, 2.907, 22.589], [2.347, 2.576, 24.398], [0.603, 0.67, 20.396], [6.078, 1.245, 20.305], [5.806, 2.812, 19.199], [9.295, 6.778, 20.351], [0.599, 5.438, 22.396], [5.851, 4.023, 22.874], [5.847, 0.138, 24.361], [0.595, 6.68, 23.985], [9.684, 9.445, 20.764], [4.097, 6.681, 23.985], [9.982, 9.825, 16.635], [9.342, 7.825, 24.41], [5.781, 4.182, 20.739], [9.352, 3.132, 18.95], [5.853, 6.738, 20.501], [7.672, 5.594, 20.216], [0.597, 1.434, 23.979], [2.346, 5.381, 24.352], [4.101, 2.905, 22.587], [2.347, 0.134, 24.352], [0.594, 0.186, 22.396], [7.428, 3.972, 18.702], [7.704, -0.024, 20.32], [7.593, 6.681, 23.986], [9.052, 4.118, 20.71], [2.595, 2.921, 19.18], [2.346, 9.268, 22.88], [5.986, 8.162, 18.958], [4.14, 5.644, 20.201], [4.493, 6.647, 18.233], [9.186, 2.068, 17.196], [4.083, 1.606, 18.802], [0.557, 8.258, 18.425], [4.104, 0.186, 22.398], [2.346, 7.824, 24.408], [4.044, 0.095, 20.215], [0.692, 2.537, 19.412], [7.594, 0.187, 22.399], [0.599, 2.906, 22.585], [5.844, 7.828, 24.414], [2.35, 4.02, 22.874], [9.347, 5.383, 24.354], [5.849, 2.581, 24.4], [5.888, 5.337, 17.206], [8.641, 8.637, 13.272], [0.669, 9.539, 17.518], [1.918, 9.234, 16.718], [5.023, 8.944, 15.836], [10.173, 2.359, 14.576], [10.372, 4.729, 15.836], [2.822, 1.647, 14.829], [3.008, 3.816, 15.051], [7.368, 1.482, 15.127], [1.688, 6.181, 16.861], [6.277, 1.898, 17.349], [9.074, 1.392, 20.0], [6.508, 2.416, 15.964], [10.553, 4.81, 18.273], [5.068, 2.286, 15.18], [6.077, 8.786, 16.87], [8.926, 7.162, 13.729], [7.239, 8.509, 12.662], [0.875, 4.91, 17.016], [4.646, 5.353, 15.377], [4.44, -0.033, 15.932], [1.944, 3.725, 16.972], [3.893, 7.979, 15.946], [4.177, 0.997, 14.788], [0.647, 8.937, 9.992]]}, "run_times": ["melt and quench of 2 cells with the learned potential PET-MAD, 64 runs (170 atoms): 2,141 to 4,055 s each on 4 vCPUs (AMD EPYC, Intel Xeon).", "r²SCAN relaxation, 128 runs (170 atoms): 120 to 1,456 s each on 16 vCPUs (AMD EPYC, Intel Xeon).", "HSE06 single point, 4 runs (170 atoms): 403 to 1,291 s each on 16 vCPUs (AMD EPYC, Intel Xeon)."]}